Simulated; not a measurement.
{"formula": "MnPdIrO6", "space_group": "P-31c", "property": "a calculation that gave no result", "of": {"calculation": "magnetocrystalline anisotropy", "settings": {"functional": "r2SCAN", "self-consistent": false}}, "method": {"name": "magnetocrystalline anisotropy, for the crystal as relaxed in r²SCAN+U (U = 1.7 eV on Mn)", "program": "dft"}, "notes": ["The remaining notes are on the crystal's structure and ground state.", "The magnetic orders were compared without spin–orbit coupling, which is strong on Ir, and can change which is lowest.", "r²SCAN+U can choose the wrong magnetic order, or give one to a crystal that really has none."], "caution": "The crystal's structure or ground state is in some doubt; see the notes after the results.", "structure": {"cell": {"a": 5.074, "c": 8.756}, "sites": [["Mn", "2b", 0, 0, 0], ["Pd", "2c", "1/3", "2/3", 0.25], ["Ir", "2d", "2/3", "1/3", 0.25], ["O", "12i", 0.0084, 0.3523, 0.6283]], "relaxed_in": "r²SCAN+U (U = 1.7 eV on Mn)", "starting_structure": "a calculated one from the Alexandria database"}, "ground_state": {"method": "r²SCAN+U", "program": "dft", "energy_above_hull_meV_per_atom": 121, "magnetic_order": "ferrimagnetic", "kind_of_order_is_decided_in_this_method": false}, "notes_on_the_results": {"notes": ["The anisotropy is not settled, since the spins' response to spin–orbit coupling comes out unstable. An unstable response may be the method's fault, or the calculated collinear order may be no minimum.", "The remaining notes are on the crystal's structure and ground state.", "The crystal comes out as a metal with its U, which suits insulators: a U favours moments, and an order of charges or orbitals that would open a gap can be missed."]}, "run_times": {"this_calculation": ["r²SCAN single point with force-theorem magnetic anisotropy, stopped by an error, 3 runs (18 atoms, 320 k-points, spin-polarised): 36 s to 2.0 min each on 16 vCPUs, summing to 3.3 min."]}}